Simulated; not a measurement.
{"material": "amorphous Si₇₆La₁₈Y₆ oxide", "family": "silicate, aluminate and oxynitride glasses", "design": {"Al": 0, "Mg": 0, "Sr": 0, "La": 18, "Y": 6, "Sc": 0, "Ta": 0, "Ti": 0, "nitrogen": 0}, "nominal_atomic_percent": {"Si": 26.39, "La": 6.25, "Y": 2.08, "O": 65.28}, "method": "A learned potential (a NEP fitted to r²SCAN) cooled 16 melts of about 399 atoms from 3972 K at 7 K/ps in LAMMPS. Anions were kept from pairing in the melts, and any percentage of N in the name is of the anions. The densities and neighbours are the potential's, at 300 K, over the 16 that stayed amorphous. The mean coordination counts the anions around a cation, which lie within 3.2 Å of La, 2.1 Å of Si and 3 Å of Y. The neighbours are counted in the same way. The rest are means over small cells, which the potential quenched faster. r²SCAN in the DFT code relaxed the atoms without spin, in a cell whose volume the potential had set, and HSE06 was run on the result. A gap lies between a cell's highest filled and lowest empty levels at Γ, so tail and defect states count. The formation energy is from the elements' crystals and O₂ and N₂ molecules, with no correction. The quench is many orders of magnitude faster than any real melt's, and the glass has no hydrogen or pores, so a deposited film may be denser or lighter. This composition may crystallise or unmix when it is really melted.", "check_against_measurements": {"summary": "This method's density was compared with 56 measurements on bulk silicate, aluminate and oxynitride glasses, of which 23 were new after the potential's last refit. It was 4% low on average and 11% low at worst, in the only glass with Ta, and a change between two glasses was off by 3.7% (root mean square). Only one glass had Ti, and every one with nitrogen also had Mg, Sr, Sc, Y or La. The number density is the same quantity over the known mean mass, so it has the same errors. No deposited film was compared, and nor was any gap, formation energy or coordination number.", "properties": {"density": {"bar": "met", "least_change_taken_as_resolved": "8%"}, "number density": {"bar": "met", "least_change_taken_as_resolved": "8%"}}}, "density_g_per_cm3": {"mean": 3.152, "standard_error": 0.012}, "atoms_per_nm3": {"mean": 66.888, "standard_error": 0.237}, "mean_coordination": {"mean": 4.615, "standard_error": 0.009}, "formation_energy_ev_per_atom": {"mean": -3.114, "standard_error": 0.015}, "r2scan_gap_ev": {"mean": 4.551, "standard_error": 0.088}, "hse06_gap_ev": {"mean": 5.759, "standard_error": 0.075}, "each_glass_density_g_per_cm3": [3.143, 3.155, 3.202, 3.071, 3.111, 3.137, 3.237, 3.246, 3.093, 3.193, 3.137, 3.179, 3.151, 3.123, 3.122, 3.132], "neighbours": {"La": {"O": {"number": 6.689, "distance_angstrom": 2.563}}, "Si": {"O": {"number": 4.002, "distance_angstrom": 1.629}}, "Y": {"O": {"number": 6.173, "distance_angstrom": 2.352}}}, "small_cells": {"asked": 6, "relaxed": 6, "with_hse06": 6, "whose_relaxation_ended_early": 0, "with_crystalline_order": 0}, "run_times": ["a learned potential's quench at 7 K/ps in LAMMPS, 4 melts to a run, 4 runs (398 to 400 atoms): 4,195 to 4,269 s each on 4 vCPUs (AMD EPYC).", "a learned potential's quench of 6 small cells in LAMMPS (78 atoms): 276 s on 4 vCPUs (AMD EPYC).", "r²SCAN relaxation, 6 runs (78 to 83 atoms): 32 to 57 s each on 16 vCPUs (AMD EPYC, Intel Xeon).", "r²SCAN single point, 6 runs (78 to 83 atoms): 6 to 10 s each on 16 vCPUs (AMD EPYC, Intel Xeon).", "HSE06 single point, 6 runs (78 to 83 atoms): 13 to 20 s each on 16 vCPUs (AMD EPYC, Intel Xeon)."]}